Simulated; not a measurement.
{"formula": "BaTiO3", "space_group": "R3m", "property": "a dopant's or impurity's charge states, levels and formation energy", "of": {"defect": "Ce on Ti's site"}, "series": ["Guests on Ti's site in BaTiO3 (R3m)", "Ce on Ti's site in different crystals"], "results": {"r²SCAN": {"method": {"name": "r²SCAN supercell at one k-point, searched from several starting structures in PBEsol, corrected for its size, and set against HSE06's band edges, with the energies of the states that are stable or nearly so from a larger supercell of 130 atoms", "program": "VASP 6.6.1 for the supercells and the alignment of the band edges, and our DFT code for the host's permittivities, gap in HSE06 and competing phases, with our own scripts for the search, the relaxations and the size correction", "known_error": "Levels of a 4f shell weren't checked against measurement. In r²SCAN, Eu's lay 1.1 and 2.9 eV nearer the valence band, in two crystals, than an empirical model of spectra puts them. Formation energies were checked only for 8 interstitial 3d metals in Si, and were 0.43 eV (16%) from measured ones on average, and mostly too low.", "formation_energies": "They are VASP's, all raised by 0.08 eV, which is our DFT code's difference from it on single points at a charge of 0, each with its own elements. That is because VASP's PAW files here are lighter."}, "values": {"host_band_gap_in_HSE06_eV": 3.96, "stable_charges": [0], "transition_levels": [], "formation_energy_with_fermi_level_at_valence_band_top_eV": {"0": 0.6}, "formation_energy_with_fermi_level_in_mid_gap_eV": 0.6, "growth_for_these_energies": {"favours_the_defect": "most", "chemical_potentials_from_elements_at_0_K_eV": {"Ce": -4.41, "Ti": -4.32}, "in_equilibrium_with": ["solid BaCeO₃ from the Materials Project"]}}, "bader_charges": {"method": "Bader's partition of r²SCAN's density in our DFT code, on VASP's structures and spins, in units of e. They are usually much smaller than formal charges.", "by_the_cell's_charge": {"0": {"guest": 2.3, "atom_that_it_replaces": 2.3, "nearest_neighbours": [{"element": "O", "count": 6, "in_the_perfect_crystal": -1.29}]}}}, "second_code": {"method": "Our DFT code repeated the stable states in r²SCAN as single points on VASP's structures and spins, with its own PAW files and its own energies of the elements. It then searched each for a lower electronic state, with the spin free and the atoms held. The structures, the band edges, any change in a larger supercell and any hydrogen-like estimate are taken from the first calculation, so those aren't checked. For a localised carrier only the closed shell at its structure was repeated, since its energy is taken from that.", "formation_energy_from_the_elements_in_mid_gap": {"VASP_eV": 0.43, "dft_eV": 0.51, "difference_as_percent": 17.7}, "search_by_charge": {"0": "It found no state more than 0.05 eV lower."}}}, "HSE06": {"method": {"name": "HSE06 supercell at one k-point, with the atoms relaxed from where r²SCAN left them after a search in PBEsol, and corrected for its size, with r²SCAN's changes of energy in a larger supercell of 130 atoms", "program": "Our DFT code, after the semilocal runs in VASP 6.6.1, with our own scripts for the search, the relaxations and the size correction", "known_error": "Levels of a 4f shell weren't checked against measurement. In r²SCAN, Eu's lay 1.1 and 2.9 eV nearer the valence band, in two crystals, than an empirical model of spectra puts them."}, "values": {"host_band_gap_eV": 4.16, "stable_charges": null, "transition_levels": [{"charges": "+1/0", "above_valence_band_eV": null, "below_conduction_band_eV": null}]}}, "DD-RSH-CAM": {"method": {"name": "DD-RSH-CAM supercell at one k-point, with the atoms relaxed from where r²SCAN left them after a search in PBEsol, and corrected for its size, with r²SCAN's changes of energy in a larger supercell of 130 atoms", "program": "Our DFT code, after the semilocal runs in VASP 6.6.1, with our own scripts for the search, the relaxations and the size correction", "known_error": "Levels of a 4f shell weren't checked against measurement. In r²SCAN, Eu's lay 1.1 and 2.9 eV nearer the valence band, in two crystals, than an empirical model of spectra puts them."}, "values": {"host_band_gap_eV": 5.19, "stable_charges": null, "transition_levels": [{"charges": "+1/0", "above_valence_band_eV": null, "below_conduction_band_eV": null}]}}}, "formation_energy_from_the_elements_in_mid_gap": {"about": "The guest comes from its element at 0 K, and any atom that it replaces returns to its own, so no compound limits their chemical potentials. The Fermi level is in the middle of HSE06's gap, and each method has its own lowest charge there. The elements have r²SCAN's structures and magnetic orders in each method, but for weak moments and moves worth under 0.05 eV, and any change that r²SCAN found in a larger supercell is added in each. Unless it's noted otherwise, the r²SCAN and rev-vdW-DF2 values are VASP's, shifted by our DFT code's difference from it on single points in r²SCAN. The HSE06 value comes from the same code and supercells as its levels, with no dispersion forces. The rev-vdW-DF2 value comes from single points in VASP on r²SCAN's structures and spins, at each charge within 0.5 eV of the lowest in r²SCAN. HSE06's and rev-vdW-DF2's formation energies haven't been checked against measurements. HSE06's value rests on elemental Ce and Ti, and a hybrid is poorly suited to a metal with partly filled d bands.", "r²SCAN": {"program": "VASP, shifted towards our DFT code", "charge": 0, "energy_eV": 0.51}, "HSE06": {"program": "our DFT code", "charge": 0, "energy_eV": -0.05, "by_charge_with_fermi_level_at_valence_band_top_eV": {"0": -0.05}}, "rev-vdW-DF2": {"program": "VASP, shifted towards our DFT code", "charge": 0, "energy_eV": 0.66}, "agreement": {"on_the_sign": "too near zero to tell", "spread_eV": 0.71, "spread_as_percent_of_the_mean_size": 175}}, "explaining_quantities": {"about": "These are for the first supercell, and the charges that came out stable, except those whose energy is only an estimate. Each functional relaxes from the last one's structure, and stops once it's predicted to gain under 8 meV more (16 in r²SCAN, after its first step), so distances may be a few hundredths of an Å off its own minimum, or still the last one's. One k-point can split bonds that should be equal, by as much as 6% for a soft centre in a narrow gap, and so a splitting of that size doesn't show a real distortion. A guest's move off its site may be false too. Orbitals are Kohn–Sham ones at the supercell's one k-point, which misses the band edges, and count from that functional's own valence-band top with no correction for the cell's charge, so they aren't transition levels. The nearest atoms needn't all be bonded.", "host_band_edges_on_r²SCAN's_structure_with_the_mean_potentials_aligned": {"r²SCAN": {"valence_band_top_eV": 0.0, "conduction_band_bottom_eV": 2.83}, "HSE06": {"valence_band_top_eV": -0.73, "conduction_band_bottom_eV": 3.23}}, "host_static_permittivity_in_r²SCAN_principal_values": [23.8, 46.5, 46.5], "r²SCAN": {"moments_and_shares": "within VASP's atomic spheres", "nearest_atoms_of_the_replaced_atom_Å": {"O": [1.89, 1.89, 1.9, 2.13, 2.14, 2.14]}, "by_charge": {"+1": {"is_settled": false, "nearest_atoms_Å": {"O": [2.16, 2.17, 2.19, 2.2, 2.2, 2.22]}, "guest_off_its_site_Å": 0.15, "largest_move_of_a_host_atom_Å": 0.28, "percent_of_the_trapped_carrier_on_the_guest": 1}, "0": {"nearest_atoms_Å": {"O": [2.17, 2.17, 2.18, 2.19, 2.2, 2.2]}, "guest_off_its_site_Å": 0.15, "largest_move_of_a_host_atom_Å": 0.26, "the_cell's_moment_μB": 0, "highest_filled_orbital": {"eV": -0.18, "percent_on_the_guest": 0}, "lowest_empty_orbital": {"eV": 2.31, "percent_on_the_guest": 99}}}}, "HSE06": {"moments_and_shares": "Hirshfeld's and Voronoi's, in our DFT code", "nearest_atoms_of_the_replaced_atom_Å": {"O": [1.85, 1.85, 1.86, 2.18, 2.19, 2.19]}, "by_charge": {"+1": {"is_settled": false, "nearest_atoms_Å": {"O": [2.15, 2.15, 2.19, 2.21, 2.21, 2.21]}, "guest_off_its_site_Å": 0.2, "largest_move_of_a_host_atom_Å": 0.33, "the_cell's_moment_μB": 1, "moment_on_the_guest_μB": 0.0, "highest_filled_orbital": {"eV": -0.23, "percent_on_the_guest": 0}, "lowest_empty_orbital": {"eV": 1.67, "percent_on_the_guest": 1}}, "0": {"is_settled": false, "nearest_atoms_Å": {"O": [2.15, 2.16, 2.19, 2.19, 2.2, 2.21]}, "guest_off_its_site_Å": 0.2, "largest_move_of_a_host_atom_Å": 0.33, "the_cell's_moment_μB": 0, "highest_filled_orbital": {"eV": -0.2, "percent_on_the_guest": 0}, "lowest_empty_orbital": {"eV": 4.22}}}}, "DD-RSH-CAM": {"moments_and_shares": "Hirshfeld's and Voronoi's, in our DFT code", "nearest_atoms_of_the_replaced_atom_Å": {"O": [1.84, 1.84, 1.85, 2.19, 2.2, 2.2]}, "by_charge": {"+1": {"is_settled": false, "nearest_atoms_Å": {"O": [2.15, 2.15, 2.2, 2.21, 2.21, 2.22]}, "guest_off_its_site_Å": 0.19, "largest_move_of_a_host_atom_Å": 0.33, "the_cell's_moment_μB": 1, "moment_on_the_guest_μB": 0.0, "highest_filled_orbital": {"eV": -0.23, "percent_on_the_guest": 0}, "lowest_empty_orbital": {"eV": 3.06, "percent_on_the_guest": 1}}, "0": {"is_settled": false, "nearest_atoms_Å": {"O": [2.15, 2.16, 2.19, 2.19, 2.21, 2.21]}, "guest_off_its_site_Å": 0.19, "largest_move_of_a_host_atom_Å": 0.33, "the_cell's_moment_μB": 0, "highest_filled_orbital": {"eV": -0.21, "percent_on_the_guest": 0}, "lowest_empty_orbital": {"eV": 5.29, "percent_on_the_guest": 3}}}}}, "structure": {"host": {"relaxed_in": "r²SCAN", "relaxed_by": "our DFT code", "cell": {"a": 5.68, "c": 6.994}, "sites": [["Ba", "3a", 0, 0, 0], ["Ti", "3a", 0, 0, 0.4865], ["O", "9b", 0.1634, 0.8366, 0.3496]], "starting_structure": "a measured one from the Crystallography Open Database"}, "defect_in_r²SCAN": {"supercell_vectors_Å": [[-5.68, 6.558, -4.663], [2.84, 8.198, 4.663], [5.68, 6.558, -4.663]], "the_16_nearest_atoms_from_the_guest_by_charge_Å": {"+1, not settled": [["O", 1.49, 0.92, 1.25], ["O", 1.49, -0.85, -1.32], ["O", -1.58, -0.84, -1.27], ["O", -0.07, 1.79, -1.27], ["O", -1.56, 0.92, 1.25], ["O", -0.15, -1.85, 1.22], ["Ba", -2.86, 1.67, -1.17], ["Ba", 0.01, 3.32, 1.14], ["Ba", 2.87, 1.67, -1.16], ["Ba", -2.89, -1.65, 1.18], ["Ba", 0.01, 0.02, -3.53], ["Ba", 2.89, -1.65, 1.19], ["Ba", 0.02, -3.33, -1.2], ["Ba", 0.01, 0.0, 3.55], ["Ti", -2.82, -1.7, -2.39], ["Ti", 2.94, -1.71, -2.26]], "0": [["O", 1.49, -0.87, -1.31], ["O", 1.49, 0.93, 1.27], ["O", -0.06, -1.77, 1.27], ["O", -0.07, 1.79, -1.27], ["O", -1.57, -0.86, -1.27], ["O", -1.58, 0.91, 1.24], ["Ba", -2.85, -1.66, 1.18], ["Ba", -2.86, 1.66, -1.18], ["Ba", 0.01, 3.31, 1.19], ["Ba", 0.01, -0.01, -3.52], ["Ba", 2.89, 1.65, -1.17], ["Ba", 2.88, -1.66, 1.18], ["Ba", 0.02, -3.33, -1.17], ["Ba", 0.02, -0.01, 3.55], ["Ti", -2.83, 1.63, 2.44], ["Ti", 0.07, -3.33, 2.37]]}}}, "notes": {"on all the methods": ["Charges from +2 to −2 were calculated, in a supercell of 60 atoms whose images lie 9.8 Å apart. There, at one mean-value k-point, away from Γ, VASP relaxed 29 defect structures with PBEsol, and then, with r²SCAN, the best at each charge that the defect held. A relaxation stops, often at its first step in the second functional, once it is predicted to gain under 4 meV more in the first or 8 meV in the second (16 after its first step), and that gain is counted. One that runs out of steps may have up to 50 meV left. The size correction (after Kumagai and Oba) uses a static permittivity of 24 to 47 by axis. Of the structures in PBEsol, 4 began from random distortions, at a charge of 0. Where PBEsol left other forms near the best there, the lowest few were relaxed in r²SCAN too. That stage found no clearly lower state that is counted. Since the first supercell's size can decide between close structures, one more of them, at a charge of 0, was relaxed in r²SCAN in a larger one too. No clearly lower state came of that.", "An electron that might trap itself beside it wasn't sought.", "Only the nearest neighbours are listed, so longer bonds may be left out.", "Every value leaves out spin–orbit coupling, which in r²SCAN hardly changes the host's gap.", "The host was relaxed with its symmetry kept. On a coarser k-mesh that both codes took, VASP's gap with the supercell's PAW files differs from our DFT code's in HSE06 by −0.079 eV (−2.0%), and in DD-RSH-CAM by −0.089 eV (−1.8%). The conduction-band bottom is set by our DFT code's gap, so depths below it from VASP's cells would change by as much against VASP's own.", "DD-RSH-CAM's share of exact exchange comes from the electronic permittivity in r²SCAN, and wasn't made self-consistent. Fitted to the screening in the random-phase approximation on r²SCAN's bands, its inverse range is 1.46 Å⁻¹.", "The search can still miss a lower structure. In 91 settled defects of a random sample, twelve further random starting structures at each charge that they held lowered the least energy at some Fermi level by over 0.1 eV in 11, in r²SCAN's first supercell. The median of those falls was 0.4 eV (17% of the gap), and the largest 1.9 eV. Counting unstable charges too, 27 of 424 states fell by over 0.1 eV. This record's values include no such further random structures.", "To scale any error here, 0.1 eV is 2.5% of this crystal's gap in HSE06. The tests and other runs of ours that the methods' notes cite mostly used earlier builds of the programs."], "on r²SCAN": ["Aligned by the mean electrostatic potential, HSE06's valence-band top lies 0.73 eV below r²SCAN's, and its conduction-band bottom 0.41 eV above r²SCAN's, whose gap is 2.83 eV with the supercell's settings. Unless it is said below, a deep level stays put while those edges move, so its depth changes by that edge's shift.", "With r²SCAN, VASP also relaxed the states that are stable or nearly so in a larger supercell, of 130 atoms whose images lie 12.7 Å apart, and corrected them likewise. That changed their energies by −0.04 eV at +1 with the hole trapped and 0.00 eV at 0. The results include those changes, while the structures and the relaxation that follows a capture are the first cell's. Any other charge takes the change of the nearest one that was repeated without a trapped carrier. Counting from the valence-band top, the first cell alone gave (+1/0) at 0.34 eV. Not all of that is settled.", "At a charge of 0, it has 6 O at 2.17 to 2.20 Å, where Ti had 6 O at 1.87 to 2.16 Å. At a charge of +1 the defect has the localised hole. 55% of its orbital is on one O, with 27% in all on two more O nearby. The first O's 2 bonds to Ti, of 1.89 to 2.13 Å, lengthen by between 0.08 and 0.15 Å, and its 4 bonds to Ba, of 2.79 to 2.89 Å, change by between −0.03 and +0.04 Å.", "The following capture's numbers are only for information, and aren't settled, since the energy of one of its two charges isn't. At a charge of +1 the defect can capture an electron from the conduction-band bottom, which frees 3.58 eV. The atoms then move, by 2.0 amu^½ Å in mass-weighted distance, and give 0.94 eV to phonons, so the emission peaks at 2.64 eV. Of that relaxation, 0.32 eV is the correction for the cell's size, mostly for the ions' polarisation beyond it. The motion and its forces are only those within the cell. By the forces that set off that motion, the phonons' mean energy is 54 meV, and so the Huang–Rhys factor is 17. That makes the band 0.53 eV wide at half its height in the cold, and 0.60 eV at 300 K. The two states' parabolas cross 1.9 eV up, which is the classical barrier to capture without light. Any error in HSE06's gap passes into these energies.", "Where Ce has a partly filled d or f shell, its levels are less sure, since r²SCAN misplaces such a shell. Spin–orbit coupling is left out, though it is strong in the f shell of Ce.", "A hole traps itself beside it by 0.38 eV, and in the perfect crystal by 0.28 eV, so the defect hardly binds it, and the energy and levels at a charge of +1 aren't counted.", "These numbers aren't settled, and are only for information. With the Fermi level at the valence-band top, the formation energy came out at 1.17 eV at a charge of +2 and 0.22 eV at +1. A localised carrier's energy is from an orbital of the distorted cell without it, and moves with its band edge from r²SCAN to HSE06. Counted from the valence-band top, the runs put the level (+1/0) at 0.38 eV.", "O₂ is taken as no richer than at 1000 K and 1 bar, and all else is at 0 K.", "In such a compound of Ti, HSE06's gap may be too wide as well as too narrow, and the levels' depths err with it. The edges' error also passes into the formation energies of charged states, and of those with a shallow or localised carrier.", "The chemical potentials rest on energies at 0 K in r²SCAN, by our DFT code, of the elements, the host and any competing phases, each relaxed within its symmetry and searched for lower magnetic states in small cells. Those phases were picked from lists of known and predicted crystals by earlier calculations and learned potentials' estimates, so one may have been missed. Unmeasured cells that seem to be only the host with a little of the guest weren't counted.", "The formation energy depends only on the difference between the two chemical potentials, and other pairs may give the same."], "on HSE06": ["Our DFT code then relaxed the perfect cell and three of the defect's structures in HSE06, on the same lattice. The perfect cell's atoms moved by up to 0.04 Å, which gained 0.23 eV, and the defect's structures were given the same moves beforehand. The valence-band top and the gap of 4.16 eV are HSE06's by our DFT code for the crystal's own cell, whose atoms were relaxed likewise, but on a k-mesh and with its symmetry kept. That widened the gap by 0.20 eV.", "The study in r²SCAN has these doubts. A hole traps itself beside it by 0.38 eV, and in the perfect crystal by 0.28 eV, so the defect hardly binds it, and the energy and levels at a charge of +1 aren't counted. The hybrid started only from its structures, so a level beside a charge of +1 isn't settled here either.", "At each structure's end our DFT code searched for a lower electronic state, with the net spin free. The atoms were held in that search, so it can miss a state that is lower only once they have moved. For the states that count it found none more than 0.03 eV lower.", "With r²SCAN, VASP also relaxed the states that are stable or nearly so in a larger supercell, of 130 atoms whose images lie 12.7 Å apart, and corrected them likewise. That changed their energies by −0.04 eV at +1 and 0.00 eV at 0. HSE06 wasn't run in that cell, and its energies at those charges are given the same changes. Any other charge takes the change of the nearest one that was repeated without a trapped carrier. Where its own hole is spread and not trapped, that state takes the change of the one without it.", "As the Fermi level rises through the gap, the defect's charge seems to go from +1 to 0. (+1/0) isn't settled, and came out 0.39 eV above the valence-band top and 3.77 eV below the conduction-band bottom. No negative state was found to be stable in the gap.", "Counting from the valence-band top, the study from r²SCAN's energies, in HSE06's gap of 3.96 eV on r²SCAN's structure, has (+1/0) at 0.38 eV. That study's energy at a charge of +1 isn't plain r²SCAN's, whose self-interaction tends to spread a carrier. The trapped hole's energy is taken from its orbital, as calculated in the same structure without that carrier. Not all of that study's levels are settled.", "At a charge of 0, it has 6 O at 2.15 to 2.21 Å, where Ti had 6 O at 1.83 to 2.22 Å. At a charge of +1, with one unpaired electron and 67% of the atoms' spin on one O, it has 6 O at 2.15 to 2.21 Å, where Ti had 6 O at 1.83 to 2.22 Å.", "At a charge of +2 it can rearrange, but the best such structure that was found misses being stable by 0.45 eV where it comes nearest: it has 6 O at 2.07 to 2.30 Å, where Ti had 6 O at 1.83 to 2.22 Å, and one O atom has moved 1.5 Å off its site, and two O have formed a bond of 1.44 Å.", "The defect's own relaxation in HSE06 gained 0.23 eV at +2, 0.28 eV at +1 and 0.31 eV at 0. With self-interaction taken out, the study in r²SCAN traps a hole 0.38 eV from the valence-band top, at a charge of +1. Methods can differ by half an eV or more on such a carrier, even on one structure.", "The following capture's numbers are only for information, and aren't settled, since its level isn't. At a charge of +1 the defect can capture an electron from the conduction-band bottom, which frees 3.77 eV. Of that relaxation, 0.28 eV is the correction for the cell's size, mostly for the ions' polarisation beyond it. The motion and its forces are only those within the cell. By the forces that set off that motion, the phonons' mean energy is 51 meV, and so the Huang–Rhys factor is 25. That makes the band 0.60 eV wide at half its height in the cold, and 0.69 eV at 300 K. The two states' parabolas cross 1.2 eV up, which is the classical barrier to capture without light. Any error in HSE06's gap passes into these energies.", "Where Ce has a partly filled d or f shell, its levels are less sure, since its starting structures and spins come from semilocal functionals, and a hybrid too can misplace such a shell. Spin–orbit coupling is left out, though it is strong in the f shell of Ce.", "In such a compound of Ti, HSE06's gap may be too wide as well as too narrow, and the levels' depths err with it.", "The search can miss holes that are trapped on separate anions, and the hybrid was given a further start for them only where its notes say so, on one choice of atoms. So a state with several holes may lie lower than any here, by some tenths of an eV or more, which would move or add levels on the valence band's side."], "on DD-RSH-CAM": ["Our DFT code then relaxed the perfect cell and three of the defect's structures in DD-RSH-CAM, on the same lattice. The perfect cell's atoms moved by up to 0.04 Å, which gained 0.33 eV, and the defect's structures were given the same moves beforehand. The valence-band top and the gap of 5.19 eV are DD-RSH-CAM's by our DFT code for the crystal's own cell, whose atoms were relaxed likewise, but on a k-mesh and with its symmetry kept. That widened the gap by 0.26 eV. DD-RSH-CAM's share of exact exchange falls from 100% at short range to 19% at long range, which is the inverse of the crystal's electronic permittivity, and is half way between at 0.3 Å. Where a band edge is made of d levels whose shell isn't full, DD-RSH-CAM's gap can be far too wide: by 1 to 3 eV in the monoxides from MnO to NiO (Liu et al., 2020, J. Phys.: Condens. Matter 32, 015502). In our tests it is 0.7 eV too wide in TiO₂, whose shell is empty, and in LiCoO₂, whose cobalt has no moment, it is 6.5 eV where HSE06 gives 4.2.", "The study in r²SCAN has these doubts. A hole traps itself beside it by 0.38 eV, and in the perfect crystal by 0.28 eV, so the defect hardly binds it, and the energy and levels at a charge of +1 aren't counted. The hybrid started only from its structures, so a level beside a charge of +1 isn't settled here either.", "At each structure's end our DFT code searched for a lower electronic state, with the net spin free. The atoms were held in that search, so it can miss a state that is lower only once they have moved. For the states that count it found none more than 0.03 eV lower.", "With r²SCAN, VASP also relaxed the states that are stable or nearly so in a larger supercell, of 130 atoms whose images lie 12.7 Å apart, and corrected them likewise. That changed their energies by −0.04 eV at +1 and 0.00 eV at 0. DD-RSH-CAM wasn't run in that cell, and its energies at those charges are given the same changes. Any other charge takes the change of the nearest one that was repeated without a trapped carrier. Where its own hole is spread and not trapped, that state takes the change of the one without it.", "As the Fermi level rises through the gap, the defect's charge seems to go from +1 to 0. (+1/0) isn't settled, and came out 1.14 eV above the valence-band top and 4.05 eV below the conduction-band bottom. No negative state was found to be stable in the gap.", "Counting from the valence-band top, the study from r²SCAN's energies, in HSE06's gap of 4.0 eV, has (+1/0) at 0.38 eV. That puts (+1/0) 3.58 eV below HSE06's conduction-band bottom. That study's energy at a charge of +1 isn't plain r²SCAN's, whose self-interaction tends to spread a carrier. The trapped hole's energy is taken from its orbital, as calculated in the same structure without that carrier. Not all of that study's levels are settled.", "At a charge of 0, it has 6 O at 2.15 to 2.21 Å, where Ti had 6 O at 1.82 to 2.22 Å. At a charge of +1, with one unpaired electron and 75% of the atoms' spin on one O, it has 6 O at 2.15 to 2.22 Å, where Ti had 6 O at 1.82 to 2.22 Å.", "At a charge of +2 it can rearrange, but the best such structure that was found misses being stable by 0.08 eV where it comes nearest: it has 6 O at 2.07 to 2.31 Å, where Ti had 6 O at 1.82 to 2.22 Å, and one O atom has moved 1.6 Å off its site, and two O have formed a bond of 1.42 Å.", "The defect's own relaxation in DD-RSH-CAM gained 0.35 eV at +2, 0.44 eV at +1 and 0.40 eV at 0. With self-interaction taken out, the study in r²SCAN traps a hole 0.38 eV from the valence-band top, at a charge of +1. Methods can differ by half an eV or more on such a carrier, even on one structure.", "The following capture's numbers are only for information, and aren't settled, since its level isn't. At a charge of +1 the defect can capture an electron from the conduction-band bottom, which frees 4.05 eV. The atoms then move, by 2.9 amu^½ Å in mass-weighted distance, and give 1.32 eV to phonons, so the emission peaks at 2.73 eV. Of that relaxation, 0.29 eV is the correction for the cell's size, mostly for the ions' polarisation beyond it. The motion and its forces are only those within the cell. By the forces that set off that motion, the phonons' mean energy is 52 meV, and so the Huang–Rhys factor is 25. That makes the band 0.62 eV wide at half its height in the cold, and 0.71 eV at 300 K. The two states' parabolas cross 1.4 eV up, which is the classical barrier to capture without light. Any error in DD-RSH-CAM's gap passes into these energies.", "Where Ce has a partly filled d or f shell, its levels are less sure, since its starting structures and spins come from semilocal functionals, and a hybrid too can misplace such a shell. Spin–orbit coupling is left out, though it is strong in the f shell of Ce.", "The search can miss holes that are trapped on separate anions, and the hybrid was given a further start for them only where its notes say so, on one choice of atoms. So a state with several holes may lie lower than any here, by some tenths of an eV or more, which would move or add levels on the valence band's side."]}, "run_times": ["HSE06 single point, with a search for lower states, in our DFT code, 2 runs (60 atoms): 161 to 247 s each on 8 vCPUs (AMD EPYC).", "HSE06 relaxation, with a search for lower states, in our DFT code, 4 runs (60 atoms): 240 to 3,011 s each on 8 vCPUs (AMD EPYC, Intel Xeon).", "HSE06 band edges of the host in our DFT code (5 atoms): 7 s on 16 vCPUs (AMD EPYC).", "HSE06 relaxation of the host's own cell in our DFT code (5 atoms): 13 s on 8 vCPUs (AMD EPYC).", "HSE06 band edges of the host in our DFT code (5 atoms): 16 s on 8 vCPUs (Intel Xeon).", "DD-RSH-CAM single point, with a search for lower states, in our DFT code, 2 runs (60 atoms): 314 to 341 s each on 8 vCPUs (AMD EPYC).", "DD-RSH-CAM relaxation, with a search for lower states, in our DFT code, 4 runs (60 atoms): 403 to 6,763 s each on 8 vCPUs (AMD EPYC, Intel Xeon).", "DD-RSH-CAM band edges of the host in our DFT code (5 atoms): 13 s on 16 vCPUs (AMD EPYC).", "DD-RSH-CAM relaxation of the host's own cell in our DFT code (5 atoms): 23 s on 8 vCPUs (AMD EPYC).", "DD-RSH-CAM band edges of the host in our DFT code (5 atoms): 83 s on 8 vCPUs (Intel Xeon).", "HSE06 single point of a reference in our DFT code, 2 runs (1 to 2 atoms): 25 to 37 s each on 8 vCPUs (AMD EPYC).", "r²SCAN single point, with a search for lower states, in our DFT code, 3 runs (60 atoms): 25 to 161 s each on 8 vCPUs (AMD EPYC, Intel Xeon).", "r²SCAN single point of a reference in our DFT code, 2 runs (1 to 2 atoms): 3 to 6 s each on 8 vCPUs (AMD EPYC)."]}